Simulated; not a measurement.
{"property": "migration barrier of a dopant or an impurity", "host": "Y3Al5O12", "host_structure": "garnet", "guest": "Li", "defect": "interstitial Li", "charge": 1, "unpaired_electrons": 0, "choice_of_charge": "Only this charge was tried. It needn't be the stable one at a given Fermi level.", "definition": "The highest point of the lowest path that was found on which the guest can travel without end in at least one direction, counted from the defect's lowest form (a form is a relaxed local minimum), at a fixed charge and spin. As for diffusion in equilibrium, the path needn't pass through that form, though a guest that starts there has to get out of it first. The guest may take a host atom's site while that atom stays beside it (within 3.3 Å for the lowest form, unless the path has a lower one, and about 4.7 Å on the way, or 0.3 Å more in the larger cell). It leaves out the energy to form the defect, and any trapping at others.", "method": "Plane-wave PAW DFT in our DFT code, on the host's r²SCAN lattice, with the supercell fixed and all atoms free. Forms were relaxed from many starts and joined by climbing-image elastic bands, in r²SCAN at 420 eV, in 80 sites with one mean-value k-point. The search then went on from its low forms and hops in 320 sites with the Γ point. In all it took 106 relaxations and 42 bands in r²SCAN. r²SCAN's barrier is from single points on the deciding structures, at 520 eV with one mean-value k-point. HSE06's adds to each of those the change from r²SCAN to HSE06 in the 80-site cell, where both relaxed the forms and the bands. HSE06 had no search of its own. The barrier has no spin polarisation. Single points at 420 eV, with the searches' k-points, then tested the lowest form and the highest saddle against r²SCAN's triplet and, if that lay under 2.5 eV above, against a start with opposite spins. Warnings about magnetism can come from those. A charged cell has a uniform background, and no correction, which would nearly cancel in a barrier. There is no zero-point, thermal, spin–orbit or added dispersion term.", "known_errors": "Against measured barriers of interstitials, r²SCAN missed 13 in covalent semiconductors, mostly silicon, by 0.11 eV on average (at worst 0.75 too low); 5 of H, Li and He in TiO₂, SnO₂ and In₂O₃ by 0.42 eV on average (at worst 1.15 too low); and 10 loosely measured ones, most in nitrides, by 0.43 eV on average (at worst 1.15 too low). HSE06 did about as well. None was of a halogen or in HfO₂, ZrO₂ or Al₂O₃, and a measured barrier can include trapping or be along a harder direction. The search can miss a lower form or path. A second one, with other random starts and twice the effort, moved 3 of 97 barriers by over 0.1 eV. VASP, on the same structures, came within 0.02 eV of 18 r²SCAN barriers of closed-shell defects in hosts with a gap, on average, and 0.11 at worst.", "migration_barrier_eV": {"r2SCAN": 0.27, "HSE06": 0.27}, "r2SCAN_barrier_is_for_travel": "in all three dimensions", "directions": {"about": "These are r²SCAN's as relaxed, and those by extent count from form A. Directions and planes are in the conventional cell, and stand for their equivalents, which together may span more dimensions than one path does. All but the lowest had a lighter search, and so are upper bounds.", "r2SCAN_barriers_by_extent_of_travel_eV": {"in all three dimensions": 0.27}}, "path": {"about": "Structures and energies here are r²SCAN's as relaxed, before the final single points, and energies count from form A. A letter stands for all of a form's copies by symmetry, and a hop may be taken either way. Up to five of the lowest forms are listed, with those on the path. Other atoms than those named may lie well off their sites.", "forms": {"A": {"r2SCAN_energy_eV": 0.0, "is": "Li between the sites. Nearest to the guest are 2 O at 1.80 Å, 2 O at 2.09 Å and 2 Al at 2.11 Å."}, "B": {"r2SCAN_energy_eV": 0.02, "is": "Li between the sites. Nearest to the guest are 4 O at 1.76 to 1.91 Å."}, "C": {"r2SCAN_energy_eV": 0.59, "is": "Li between the sites. Nearest to the guest are 3 O at 1.75 to 1.95 Å and 1 O at 2.17 Å."}, "D": {"r2SCAN_energy_eV": 0.74, "is": "Li between the sites. Nearest to the guest are 6 O at 2.03 Å and 3 Y at 2.38 Å."}}, "hops": [{"hop": 1, "between": ["A", "B"], "largest_moves": "Li by 1.6 Å", "r2SCAN_energies_along_it_eV": [0.0, 0.13, 0.27, 0.13, 0.02], "is_the_highest": true}, {"hop": 2, "between": ["A", "B"], "largest_moves": "Li by 1.5 Å", "r2SCAN_energies_along_it_eV": [0.0, 0.1, 0.21, 0.11, 0.02]}], "a_sequence_of_hops_that_repeats": [1, 2, 1, 2], "at_the_highest_saddle": "Nearest to the guest are 3 O at 1.77 to 1.85 Å and 1 Al at 2.15 Å."}, "r2SCAN_as_relaxed_by_sites_in_the_supercell_eV": {"80": 0.24, "320": 0.27, "80, for the larger cell's form and saddle": 0.24}, "structures": {"about": "The cells are the host's r²SCAN ones. The atoms are those within 4.5 Å of the guest, in Å from it, as r²SCAN relaxed them. The saddle needn't lie beside the lowest form.", "space_group": "Ia-3d (230)", "conventional_cell_ang": [[12.009, 0.0, 0.0], [0.0, 12.009, 0.0], [0.0, 0.0, 12.009]], "supercell_ang": [[12.009, 12.009, 0.0], [12.009, -12.009, 0.0], [-12.009, 0.0, -12.009]], "lowest_form": ["Li 0.00 0.00 0.00", "O -0.34 1.72 0.39", "O 1.72 -0.34 -0.38", "O -0.46 0.30 -2.02", "O 0.30 -0.46 2.02", "Al 0.69 -1.02 -1.71", "Al -1.02 0.69 1.72", "O -0.47 -2.07 -0.90", "O -2.07 -0.48 0.91", "Al -0.89 2.15 -1.49", "Al 2.15 -0.89 1.49", "Y -2.39 -0.89 -1.54", "Y -0.89 -2.39 1.54", "Y 2.20 2.19 0.00", "O -2.65 1.52 -1.14", "O 1.52 -2.66 1.14", "O 0.92 2.71 -1.82", "O 2.71 0.91 1.83", "O 1.86 -1.56 -2.82", "O -1.56 1.86 2.82", "Y 3.67 -0.87 -1.52", "Y -0.87 3.67 1.52", "O 3.36 1.52 -1.86", "O 1.52 3.35 1.87", "O -1.23 3.92 -0.88", "O 3.92 -1.23 0.89", "Al 2.12 2.12 -2.99", "Al 2.12 2.12 2.99", "Al -0.86 -3.88 -1.50", "Al -3.88 -0.86 1.50", "O -1.45 2.48 -3.28", "O 2.48 -1.45 3.29", "Al -3.86 2.14 0.00", "Al 2.14 -3.87 0.00", "O 1.53 0.89 -4.12", "O -4.23 -1.46 -0.29", "O -1.46 -4.23 0.29", "O 0.90 1.53 4.12"], "highest_saddle": ["Li 0.00 0.00 0.00", "O 1.52 -0.53 -0.72", "O 0.10 -0.32 1.78", "O -0.63 1.19 -1.27", "Al 0.47 0.04 -2.09", "Al -1.16 -1.50 1.29", "O -2.25 -0.30 0.60", "O 1.30 1.78 0.83", "Al 2.02 0.07 1.27", "Y -1.22 1.63 1.40", "O -0.49 -2.52 0.00", "O -0.71 -1.18 -2.49", "Y -2.57 0.05 -1.83", "O 2.51 -1.72 1.55", "Y 1.94 -2.96 -0.32", "Al 1.92 3.01 -0.31", "O 1.65 0.70 -3.14", "Al -1.08 -2.96 -1.82", "Al -1.05 3.02 -1.81", "O -1.66 3.37 0.01", "O 3.73 0.41 0.59", "O 2.30 0.65 3.01", "Y 3.46 0.04 -1.83", "O -2.85 -2.34 -1.44", "O 0.72 3.63 -1.45", "O -1.72 -2.64 2.46", "O -1.45 1.27 3.64", "O 0.72 -3.54 -2.17", "O 3.15 2.42 -1.44", "O -3.50 1.84 1.59", "O -0.47 3.46 2.45", "Al -4.09 0.03 1.20", "Y 0.44 0.04 4.25", "O -2.84 2.43 -2.16", "Al 1.92 -2.95 2.69", "O 3.15 -2.35 -2.18"]}, "warnings_in_any_run_including_those_set_aside": {"cutoff_below_recommended": "The cutoff of 420 eV is below the recommended 500 eV.", "changed_orbitals": "An atom's p, d or f electrons moved to other orbitals or atoms between two SCF runs.", "lost_moment": "An atom or the cell lost its initial magnetic moment."}, "run_times": ["a first look at one charge, with several r²SCAN relaxations side by side, in our DFT code (81 atoms): 123 s on 16 vCPUs (AMD EPYC).", "a stretch of the search, which is many r²SCAN relaxations and elastic bands, in our DFT code, 2 runs (81 to 321 atoms): 1,331 to 2,143 s each on 16 vCPUs (AMD EPYC).", "r²SCAN single point, in our DFT code, 2 runs (81 atoms): 15 s each on 16 vCPUs (AMD EPYC).", "r²SCAN single point, at the higher cutoff and on the finer mesh, in our DFT code, 4 runs (321 atoms): 82 to 107 s each on 16 vCPUs (AMD EPYC).", "relaxations in r²SCAN and then in HSE06, in our DFT code, 2 runs (81 atoms): 50 to 54 s each on 16 vCPUs (AMD EPYC).", "elastic bands in r²SCAN and then in HSE06, with their ends' relaxations, in our DFT code, 2 runs (81 atoms): 194 to 203 s each on 16 vCPUs (AMD EPYC).", "HSE06 single point, in our DFT code (81 atoms): 35 s on 16 vCPUs (AMD EPYC).", "r²SCAN single points that test a closed shell against spin-polarised states, in our DFT code, 3 runs (81 to 321 atoms): 33 to 169 s each on 16 vCPUs (AMD EPYC)."]}